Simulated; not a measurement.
{"formula": "Pb2MgFeO6", "space_group": "R3", "property": "relaxed structure and formation energy", "method": {"name": "r²SCAN+U (U = 2.5 eV on Fe)", "program": "dft", "known_error": "On oxides and halides with a U in our tests, it missed measured formation enthalpies by 0.03 eV per atom and volumes by 1% on average. Its competing phases and elements may have used any of our builds. Put on one zero, their energies agreed within 0.13 meV per atom in nine of ten, but about one magnetic run in fifty ended in another state."}, "notes": ["A learned potential took the relaxation's first steps, and DFT finished it. No distortion of lower symmetry was looked for, except any that an order of spins or orbitals brings, so the crystal may be unstable against one.", "The values with spin–orbit coupling rest on a further run, with no atom moved and the spins started along c. All the others leave it out. In our tests on four compounds of Pb, formation energies lay 0.12 eV per atom below measured enthalpies on average without the coupling, and 0.03 below with it.", "The hull is built from a list of measured and predicted phases of these elements, in the same method. Most of those were relaxed by a learned potential and then loosely by DFT, which in a few left the potential's cell as it was.", "The energies of the metals with a U, and of O₂, F₂ and Cl₂, each have a shift that is fitted to measured formation enthalpies.", "A label such as Pb1 counts that element's sites, in the structure's order.", "The formation energy is relative to fcc Pb, hcp Mg, Fe's fitted energy and O₂'s fitted energy.", "Our list of phases has no other structure of this formula, so none was compared.", "r²SCAN+U can choose the wrong magnetic order, or give one to a crystal that really has none."], "caution": "Some of these results are doubtful; see the notes after them.", "structure": {"cell": {"a": 5.456, "c": 14.334}, "sites": [["Pb", "3a", 0, 0, 0], ["Pb", "3a", 0, 0, 0.4912], ["Mg", "3a", 0, 0, 0.2158], ["Fe", "3a", 0, 0, 0.7128], ["O", "9b", 0.0486, 0.3572, 0.2833], ["O", "9b", 0.0734, 0.7269, 0.7793]], "relaxed_in": "r²SCAN+U (U = 2.5 eV on Fe)", "before_relaxation": {"source": "a calculated one from the Alexandria database", "space_group": "R3", "cell": {"a": 5.515, "c": 14.593}, "sites": [["Pb", "3a", 0, 0, 0], ["Pb", "3a", 0, 0, 0.4913], ["Mg", "3a", 0, 0, 0.2148], ["Fe", "3a", 0, 0, 0.7102], ["O", "9b", 0.0504, 0.358, 0.2824], ["O", "9b", 0.0711, 0.7256, 0.7779]]}}, "values": {"formation_energy_eV_per_atom": -1.594, "energy_above_hull_meV_per_atom": 73, "band_gap_eV": 0.0, "states_at_fermi_level_per_eV_per_atom": 0.05, "unenhanced_sommerfeld_coefficient_mJ_per_K2_per_mol_of_atoms": 0.11, "density_g_per_cm3": 7.96, "volume_Å3_per_atom": 12.32, "magnetic_order": "antiferromagnetic", "kind_of_order_is_decided_in_this_method": true, "net_moment_μB_per_formula_unit": 0.0, "formation_energy_with_spin_orbit_eV_per_atom": -1.541, "band_gap_with_spin_orbit_eV": 0.0, "states_at_fermi_level_with_spin_orbit_per_eV_per_atom": 0.04, "dimensions_of_bonding": 3, "is_polar": true, "nearest_neighbours_Å": {"Fe–O": 1.97, "Mg–O": 2.07, "Pb–O": 2.15}, "neighbours": {"Pb1": "6 O (3 at 2.15 and 3 at 2.28 Å) [PbO₆ octahedron, angles 75 to 109°]", "Pb2": "6 O (3 at 2.28 and 3 at 2.42 Å) [PbO₆ octahedron, angles 71 to 112°]", "Mg": "6 O (3 at 2.07 and 3 at 2.19 Å) [MgO₆ octahedron, angles 79 to 100°]", "Fe": "6 O (3 at 1.97 and 3 at 2.13 Å) [FeO₆ octahedron, angles 83 to 99°]", "O1": "1 Mg at 2.07 Å, 1 Fe at 2.13 Å and 2 Pb at 2.15 and 2.42 Å", "O2": "1 Fe at 1.97 Å, 1 Mg at 2.19 Å and 2 Pb at 2.28 Å"}, "shortest_distances_of_other_pairs_Å": {"Pb–Mg": 3.09, "Pb–Fe": 3.18, "Pb–Pb": 3.88, "Mg–Fe": 3.93}, "lowest_mixture_of_other_formulas": [{"formula": "MgFe2O4", "space_group": "P4_122", "share_of_atoms": 0.35, "formation_energy_eV_per_atom": -2.111, "structure_is_from": "the Materials Project"}, {"formula": "PbMgO3", "space_group": "R3c", "share_of_atoms": 0.25, "formation_energy_eV_per_atom": -1.88, "structure_is_from": "Alexandria"}, {"formula": "PbO2", "space_group": "P4_2/mnm", "share_of_atoms": 0.225, "formation_energy_eV_per_atom": -1.063, "structure_is_from": "the Materials Project"}, {"formula": "Pb3O4", "space_group": "P4_2/mbc", "share_of_atoms": 0.175, "formation_energy_eV_per_atom": -1.251, "structure_is_from": "the Materials Project"}], "energy_above_that_mixture_meV_per_atom": 73}, "notes_on_the_results": {"notes": ["The states at the Fermi level are averaged over about 0.1 eV. Its bands overlap so little that this average may be what gives it most of them, so they and the Sommerfeld coefficient are only rough.", "Through its 6 O, Pb1 shares a face with 1 Mg, edges with 3 Fe, and corners with 6 Pb (Pb–O–Pb 117 to 124°) and 3 Mg. Through its 6 O, Pb2 shares a face with 1 Fe, edges with 3 Mg, and corners with 6 Pb (Pb–O–Pb 117 to 124°) and 3 Fe. Through its 6 O, Mg shares a face with 1 Pb, edges with 3 Pb, and corners with 3 Pb and 6 Fe. Through its 6 O, Fe shares a face with 1 Pb, edges with 3 Pb, and corners with 3 Pb and 6 Mg.", "Occupations of the d shells' natural orbitals, out of 1 for each spin, with U = 2.5 eV on Fe: Fe, majority 1.00 × 3, 0.99 × 2 and minority 0.25 × 2, 0.11 × 2, 0.08.", "The electrons with a U may settle in several states, and this is the lowest that a search found in this cell.", "It has no gap, as the valence and conduction bands overlap, by at least 0.04 eV.", "With spin–orbit coupling it has no gap, as the valence and conduction bands overlap by at least 0.05 eV. Without it there is none, as they overlap by at least 0.04 eV. The two overlaps come from different k-points, so a change in them needn't all be the coupling's.", "The crystal comes out as a metal with its U, which suits insulators: a U favours moments, and an order of charges or orbitals that would open a gap can be missed."]}, "run_times": {"relaxation_and_ground_state": ["The learned potential PET-OMat, first guess at the structure, which DFT may not use (10 atoms): 7 s on 4 vCPUs (AMD EPYC).", "r²SCAN+U single point, 8 runs: from 11 s (20 atoms, 25 k-points, spin-polarised, light settings) to 26 s (10 atoms, 200 k-points, spin-polarised, light settings) on 4 vCPUs (Intel Xeon), summing to 2.3 min.", "r²SCAN+U single point, 6 runs (spin-polarised): from 9 s (20 atoms, 81 k-points, light settings) to 63 s (20 atoms, 392 k-points) on 16 vCPUs (Intel Xeon), summing to 2.7 min.", "r²SCAN+U search for the lowest filling of the orbitals, 2 runs (spin-polarised, light settings): 9 s (10 atoms, 25 k-points) and 16 s (20 atoms, 16 k-points) on 4 vCPUs (Intel Xeon).", "r²SCAN+U relaxation, 2 runs (spin-polarised): 18 s (20 atoms, 81 k-points, 5 steps) and 28 s (10 atoms, 7×7×7 k-mesh, 7 steps) on 16 vCPUs (Intel Xeon).", "r²SCAN+U single point with band energies, 2 runs (20 atoms, 392 k-points, spin-polarised): 32 s (bands at 18 k-points) and 33 s (bands at 148 k-points) on 16 vCPUs.", "r²SCAN+U single point with density of states (20 atoms, 81 k-points, 648-point k-mesh for the density of states, spin-polarised): 42 s on 16 vCPUs (AMD EPYC).", "r²SCAN+U+SOC single point with density of states (20 atoms, 81 k-points, 648-point k-mesh for the density of states): 4.6 min on 16 vCPUs (Intel Xeon).", "r²SCAN+U+SOC single point with band energies (20 atoms, 81 k-points, bands at 11 k-points): 20 s on 16 vCPUs (Intel Xeon).", "Together these used 2.9 vCPU-hours."]}}